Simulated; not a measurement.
{"material": "amorphous Si₆₆Al₃₄ oxynitride with 35% N", "nominal_atomic_percent": {"Al": 13.29, "N": 21.31, "O": 39.58, "Si": 25.81}, "how_its_cells_were_made": "The learned potential PET-MAD-S 1.6 cooled 6 melts of about 100 atoms (starting temperature 4000 to 4300 K) at 88 to 95 K/ps, with its pressure corrected to DFT's, to 45% of their starting temperature, and then to 300 K in a few ps. VASP, in r²SCAN+rVV10 without spin, then relaxed each glass's atoms and volume at 0 K. Springs kept the hot anions from pairing. So fast a quench leaves more disorder than a real glass has, and the composition may really crystallise or unmix.", "cell": "Number 4 of 6. One cell's values scatter about the glass's.", "atoms_in_the_cell": {"Al": 13, "N": 21, "O": 38, "Si": 25}, "structure": {"method": "A learned potential's quench, last relaxed in r²SCAN+rVV10 by our DFT code.", "cubic_cell_side_angstrom": 10.398, "positions_angstrom": {"Al": [[7.36, 4.06, 7.68], [9.43, 6.27, 1.01], [6.6, 5.38, 2.5], [5.35, 9.89, 6.44], [0.97, 9.82, 4.46], [7.69, 0.07, 0.82], [9.72, 5.59, 5.98], [9.36, 10.34, 3.11], [0.52, 3.46, 0.66], [3.85, 6.87, 7.46], [2.38, 0.54, 10.37], [7.98, 2.65, 1.48], [9.71, 9.37, 8.72]], "N": [[9.86, 7.53, 8.96], [2.37, 2.37, 4.41], [6.35, 0.54, 5.0], [4.79, 2.06, 8.81], [2.18, 6.59, 8.28], [6.55, 1.88, 0.49], [3.66, 4.56, 9.34], [7.77, 3.99, 2.6], [6.31, 4.38, 9.16], [6.56, 8.45, 3.39], [0.9, 4.36, 9.44], [5.6, 9.67, 8.33], [2.37, 2.83, 7.41], [4.31, 1.19, 6.26], [4.18, 0.26, 0.34], [0.05, 7.23, 6.33], [4.87, 3.34, 4.51], [7.65, 2.37, 8.36], [6.67, 8.78, 0.39], [5.19, 5.51, 1.2], [6.16, 5.84, 4.3]], "O": [[8.59, 1.16, 2.1], [0.17, 7.52, 1.26], [6.42, 3.56, 6.21], [2.32, 2.26, 10.06], [8.98, 9.5, 7.13], [4.58, 5.58, 6.48], [10.16, 3.39, 3.99], [1.04, 9.09, 7.92], [4.19, 2.16, 2.23], [8.55, 9.23, 1.9], [5.53, 8.27, 5.75], [7.85, 6.66, 1.94], [9.23, 5.63, 4.32], [1.87, 0.3, 6.09], [2.48, 6.01, 0.72], [7.93, 7.52, 5.6], [6.14, 0.35, 2.29], [2.1, 8.54, 4.35], [8.85, 0.27, 9.68], [9.29, 2.72, 0.16], [3.1, 4.48, 2.76], [1.08, 2.4, 1.98], [3.76, 6.95, 3.0], [8.43, 5.45, 7.41], [4.94, 6.95, 9.11], [9.65, 9.22, 4.6], [4.22, 9.67, 3.56], [2.97, 0.14, 8.58], [10.17, 4.82, 1.79], [7.27, 7.48, 8.45], [3.45, 8.58, 6.94], [8.53, 5.63, 10.07], [0.19, 4.24, 6.67], [0.99, 9.85, 0.04], [10.36, 2.06, 8.27], [0.58, 9.81, 2.59], [0.11, 1.0, 4.2], [2.6, 8.71, 1.68]], "Si": [[5.43, 4.76, 5.35], [8.53, 6.51, 8.74], [4.59, 0.37, 9.1], [6.53, 7.44, 4.78], [5.11, 5.33, 9.87], [0.75, 7.38, 7.86], [9.22, 8.41, 5.96], [1.01, 8.86, 1.35], [2.75, 1.83, 6.05], [6.12, 8.29, 9.25], [2.39, 9.7, 7.31], [9.27, 4.48, 3.22], [3.19, 8.45, 3.19], [5.13, 1.22, 1.33], [0.81, 3.46, 7.91], [5.56, 2.04, 5.45], [3.62, 5.76, 1.88], [2.21, 5.46, 9.57], [9.02, 1.87, 9.15], [7.29, 8.19, 1.87], [3.32, 2.94, 8.89], [5.82, 9.96, 3.69], [6.28, 2.68, 9.36], [3.6, 3.1, 3.43], [0.85, 2.31, 3.58]]}}, "density": {"method": "The volume that VASP's r²SCAN+rVV10 gave after the learned potential's quench.", "known_error": "It was 4% from the measured density (root mean square) in 45 oxide glasses and dense films.", "g_per_cm3": 2.89}, "thermal_conductivity": {"method": "Calculated by the harmonic theory of Allen and Feldman, in r²SCAN+rVV10 without spin, by our plane-wave PAW DFT code. That relaxed the cell's atoms again at its volume, to 0.003 eV/Å, and found its force constants by perturbation theory, at 500 eV and Γ. They were interpolated to 4×4×4 wavevectors, with the long-ranged forces of the Born charges. A mode's diffusivity sums its couplings to the others by the heat flux, and we gave that sum's delta function a Gaussian's standard deviation of 1.7 meV, which is four spacings of the lower half of the modes. The modes have Bose–Einstein statistics, and the structure is frozen at every temperature. Anharmonicity, the long free paths of sound waves, any electrons' heat and a film's interfaces are left out.", "known_error": "It usually reads low, and it failed its check on films. For about 55 bulk oxide glasses at room temperature, it gave a median 0.8 of the measured value, and 0.65 to 1.1 for eight in ten. About a quarter of those were measured as diffusivities, which we multiplied by our own heat capacities. For 19 oxide and nitride films the median was 0.8 too, but that range was 0.5 to 1.6, and it predicted the changes between one laboratory's films no better than assuming none. In–Zn and In–Ga–Zn oxides read 0.45 to 0.75, and no oxide of Hf or Zr could be checked. Other temperatures are nearly unchecked, and the cold values can be much lower still, as Si₃N₄'s was at 100 K.", "cautions": ["Some of these results are doubtful; see the notes after them."], "at_300_k_w_per_m_k": 1.23, "along_x_y_and_z_at_300_k_w_per_m_k": [1.12, 1.38, 1.2], "by_temperature_w_per_m_k": {"100 K": 0.495, "150 K": 0.765, "200 K": 0.969, "250 K": 1.12, "300 K": 1.23, "400 K": 1.38, "500 K": 1.48, "600 K": 1.54}, "notes_on_the_results": {"cautions": ["In this cell, halving or doubling the Gaussian changes the value at 100 K by 11%."]}}, "dielectric_response": {"method": "Perturbation theory in r²SCAN+rVV10 by our DFT code, on a shifted 2×2×2 mesh, with the ions' part from the harmonic modes at Γ. One soft mode can dominate that part in a cell.", "known_error": "These weren't themselves checked against measurements. In 356 oxide cells both constants were a median 2% above those of a method in VASP, whose static constant erred by about 25% against measured oxides. That one was 1.6 to 1.8 times too high for five of nine films with much La or Zr, and only 0.4 to 0.6 of the four highest measured constants, those of Nb₂O₅, SrTa₂O₆, LaLuO₃ and a bismuth borate.", "electronic_dielectric_constant": 3.07, "static_dielectric_constant": 7.47, "mean_born_charges_e": {"Al": 2.88, "N": -2.18, "O": -1.88, "Si": 3.18}}, "run_times": ["r²SCAN+rVV10 relaxation, perturbation theory with a field and Allen–Feldman sums in our DFT code (97 atoms): 351 s on 16 vCPUs (AMD EPYC)."]}